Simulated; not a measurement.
{"property": "core-level binding energies and their shifts (XPS)", "surface": "hydroxylated monoclinic ZrO₂(-111), with 4.5 bridging OH per nm²", "species": "What this step leaves on the surface.", "step": "Co-reactant's ligand exchange, on hydroxylated monoclinic ZrO₂(-111), with 4.5 bridging OH per nm²: first Zr(NEtMe)₄ binds at O–H and loses NEtMe as HNEtMe; then the grafted group loses NEtMe as HNEtMe to another O–H; and in this step H₂O replaces the grafted group's NEtMe with OH, releasing HNEtMe", "equation": "(O)₂Zr(NEtMe)₂* + H₂O → (O)₂Zr(NEtMe)(OH)* + HNEtMe", "notation": "A star marks what is bound to the surface. The atoms before a grafted atom count the surface's hydrogens that its ligands have taken, and it may be bonded to more. NEtMe is ethylmethylamido.", "molecules": ["Zr(NEtMe)₄, tetrakis(ethylmethylamido)zirconium (TEMAZ)", "H₂O, water", "HNEtMe, ethylmethylamine"], "structure_from": "r²SCAN+rVV10 in our DFT code relaxed it, after a search with a learned potential. Nothing here shows that the step occurs, and the product may have lower forms.", "series": ["Core levels after a step on hydroxylated monoclinic ZrO₂(-111), with 4.5 bridging OH per nm²: first ZrL₄ binds at O–H and loses L as HL; then the grafted group loses L as HL to another O–H; and in this step H₂O replaces the grafted group's L with OH, releasing HL, changing the ligand L", "Core levels after a step on hydroxylated monoclinic ZrO₂(-111), with 4.5 bridging OH per nm²: H₂O replaces one NEtMe of grafted Zr(NEtMe)₄, changing the number of ligands lost to the surface before"], "slab": "The slab was cut from the bulk crystal, with 3 trilayers, of which the lowest is held. Water was split on it, at places that were sought with the learned potential PET-MAD and ranked in r²SCAN+rVV10. Its back has the same ending, which is held too. Here its cell has 79 O, 37 Zr, 19 H, 3 C and N in all, on 1.33 nm², which makes 0.75 of the added species per nm². Every OH bridges two Zr, whereas half of those on the like face of HfO₂ are terminal, so the two differ in their sites as well as their cation.", "definition": "A binding energy is the energy that takes one electron out of that atom's core shell, with the other electrons relaxed and the nuclei held, as in the main line of an X-ray photoelectron spectrum (XPS). It counts from the clean face's vacuum level, with the substrate's own lines held where they are on the clean face, as spectra are aligned in practice. A measured spectrum counts from the sample's Fermi level, and so lies several eV lower, so it's the distances between the lines here, the substrate's included, that compare with one. A shift is this line less the other, so that a positive one is a higher binding energy. Its initial-state part is the change in the depth of the shell's Kohn–Sham level without a hole, and its final-state part is the rest, which is negative where the hole is better screened. Satellites, multiplets and vibrations are left out.", "method": "Plane-wave PAW DFT in VASP 6.6.1, in r²SCAN, HSE06 and PBEsol, all on that one structure, with a cutoff of 450 eV, real-space projectors, Gaussian smearing of 0.05 eV, the Γ point, and the Coulomb kernel cut off across the vacuum. The PAW files are O, Zr_sv, H, C and N_GW. Each energy is the difference of two self-consistent total energies, with and without the hole (ΔSCF). The hole is spherical and has no spin, and the rest of the core is frozen. The runs have no spin. The electron leaves the slab. Our own classical correction turns the thin slab, with a hole in every cell, into a thick solid with one hole. It treats the hole as a charge in a layered dielectric (after Komsa and Pasquarello, Phys. Rev. Lett. 110, 095505, 2013), whose permittivity is the slab's own answer to a field in r²SCAN. With a hole the bands' fillings are held, with few or no empty bands, so VASP's warnings of too few bands and of their order are expected. The energy is minimised until a step gains under 3 meV, or for at most 16 steps (twice, if those still gain over 30), in PBEsol from the ground state's orbitals, and then in each other functional from the last one's. That aims at the state which grows out of the ground state, though where the hole pulls an empty level down, electrons can drift into it. Charges are Bader's, from critic2, and count the hole's own. They're only a rough guide to a shift, since a hole makes its atom's basin swell, and the border between two atoms of one element moves easily. So a species' gain of Bader electrons overstates what the hole draws from the slab, most of all where its atom is bonded to the surface. A bond here is a distance within about 0.4 Å of the sum of two covalent radii.", "scale": "The calculation gives only differences, so each functional is made to match one measured line of each element, which no shift depends on: Zr 3d5/2 at 178.8 eV from the Fermi level in zirconium (as given by the X-Ray Data Booklet), with HSE06 made to match r²SCAN on ZrCl4 gas instead; O 1s at 539.9 eV in H2O gas (as given by Ozaki et al., 2016); N 1s at 405.52 eV in NH3 gas (as given by Jana and Herbert, 2023); C 1s at 290.84 eV in CH4 gas (as given by Wang and Chong, 2025). ", "known_errors": "Our lab check was on OH, water and small molecules on oxides, half of them on TiO₂. r²SCAN missed 14 measured shifts between two lines of one element in one sample by 0.30 eV on average, or 11% of their mean size (HSE06 by 0.31 eV and PBEsol by 0.29 eV), and by 1.1 at most, and had the right sign in 14 of the 14 of 0.2 eV or more. It missed 4 distances between lines of unlike elements by 0.34 eV on average, or 0.16% (HSE06 by 0.26 eV and PBEsol by 0.53 eV), and by 0.5 at most. That met our own marks. It had no case like this one, with such a species on this sort of substrate, so these values' errors may be larger. A transition metal's own line in a compound is less sure: r²SCAN missed 6 measured shifts of Ti, Cr, Fe and Co between gases by 0.45 eV on average, or 18% (HSE06 by 0.30 eV). The scale of Zr is set in a metallic crystal, and carries over to other materials less well. On such scales r²SCAN's binding energies of gases were off from measurements by -0.1 to +0.1 eV for Sn, -1.2 to -0.3 eV for Ti, -1.1 to -0.3 eV for Cr, +0.3 to +0.4 eV for Fe and +0.2 to +0.9 eV for Co (at most 0.3%), and no other element was tested. A distance between such a line and another element's has that error too, and shifts between like compounds should be surer. On the molecules by which we chose the PAW files, r²SCAN's shifts differed on average from those of all-electron PySCF, whose whole core relaxes, by 0.05 eV for Zr (2%; 4 molecules; 0.05 eV in the final-state part alone), 0.03 eV for O (2%; 8 molecules; 0.05 eV in the final-state part alone), 0.04 eV for N (1%; 8 molecules; 0.02 eV in the final-state part alone) and 0.05 eV for C (1%; 10 molecules; 0.03 eV in the final-state part alone). In tests on a few insulators and semiconductors, a line moved by 0.03 eV on average and 0.16 at most with the holes twice as far apart, at the same coverage (21 holes, in PBEsol); by 0.03 eV on average and 0.10 at most with a thicker slab (9 holes, in PBEsol); by 0.01 eV on average and 0.08 at most with a finer k-mesh (15 holes, in PBEsol); by 0.03 eV on average and 0.13 at most with a cutoff of 600 eV and exact projectors (9 holes, in r²SCAN). Between our thin slabs of one compound, the distance of the substrate's own lines from each other varies by up to about 0.4 eV (0.7 in SrTiO₃). No shift of a surface species from a free molecule was checked against measurements, and such a one also has the error of the face's vacuum level. The lines are for this coverage, and include the field of the species in the other cells. In three PBEsol tests outside metals, a quarter of the coverage moved a line by 0.14 to 0.37 eV, or 14 to 27% of the species' change to the vacuum level. A line also depends on its structure: bonds 0.02 Å shorter moved one molecule's Hf 4f by 0.22 eV.", "not_calculated": "The lines of 2 further sorts of atom in or beside the species.", "substrate": {"about": "Its own lines are of a hole on one atom near the clean slab's middle, which is only 5 Å under its outermost atoms, moved by their initial-state shifts to the mean of that element's atoms there.", "binding_energy_eV": {"Zr 3d5/2": {"r²SCAN": 186.1, "HSE06": 186.12, "PBEsol": 185.78}, "O 1s": {"r²SCAN": 534.66, "HSE06": 534.63, "PBEsol": 534.83}}, "standard_deviation_of_those_atoms'_levels_in_r²SCAN_eV": {"Zr": 0.05, "O": 0.22}, "electronic_permittivity_in_the_slab's_middle_in_r²SCAN": 4.9, "change_of_the_vacuum_level_from_the_clean_face's_in_r²SCAN_eV": -0.14}, "lines": [{"line": "Zr 3d5/2", "atom": "Zr1", "which_is": "Zr in C3H9NOZr, bonded to N and O, and to 3 O of the surface", "atoms_like_it_with_itself": 1, "bond_lengths_ang": {"N": [2.05], "O": [2.26], "surface O": [1.9, 2.04, 2.3]}, "height_over_the_clean_face's_outermost_heavy_atom_ang": 1.0, "binding_energy_eV": {"r²SCAN": 185.4, "HSE06": 185.39, "PBEsol": 185.13}, "shifts": [{"from": "the substrate's own line", "eV": {"r²SCAN": -0.7, "HSE06": -0.73, "PBEsol": -0.65}, "initial-state_part_in_r²SCAN_eV": -0.9, "final-state_part_in_r²SCAN_eV": 0.2}, {"from": "free Zr(NEtMe)4's Zr bonded to 4 N", "eV": {"r²SCAN": 0.25, "HSE06": 0.24, "PBEsol": 0.26}, "initial-state_part_in_r²SCAN_eV": 0.83, "final-state_part_in_r²SCAN_eV": -0.58}], "in_r²SCAN": {"bader_charge_without_and_with_the_hole_e": [2.51, 2.51], "species'_gain_of_bader_electrons_with_the_hole": 0.56, "correction_for_the_hole's_images_already_included_eV": 2.7}}, {"line": "O 1s", "atom": "O2", "which_is": "O in C3H9NOZr, bonded to H and Zr, and to Zr of the surface", "atoms_like_it_with_itself": 1, "bond_lengths_ang": {"H": [0.96], "Zr": [2.26], "surface Zr": [2.21]}, "height_over_the_clean_face's_outermost_heavy_atom_ang": 0.9, "binding_energy_eV": {"r²SCAN": 535.94, "HSE06": 535.94, "PBEsol": 535.99}, "shifts": [{"from": "the substrate's own line", "eV": {"r²SCAN": 1.28, "HSE06": 1.31, "PBEsol": 1.16}, "initial-state_part_in_r²SCAN_eV": 0.14, "final-state_part_in_r²SCAN_eV": 1.14}, {"from": "free H2O's O bonded to 2 H", "eV": {"r²SCAN": -3.96, "HSE06": -3.96, "PBEsol": -3.91}, "initial-state_part_in_r²SCAN_eV": -0.65, "final-state_part_in_r²SCAN_eV": -3.31}], "in_r²SCAN": {"bader_charge_without_and_with_the_hole_e": [-1.3, -0.81], "species'_gain_of_bader_electrons_with_the_hole": 0.24, "correction_for_the_hole's_images_already_included_eV": 2.61}}, {"line": "N 1s", "atom": "N3", "which_is": "N in C3H9NOZr, bonded to 2 C and Zr", "atoms_like_it_with_itself": 1, "bond_lengths_ang": {"C": [1.45, 1.45], "Zr": [2.05]}, "height_over_the_clean_face's_outermost_heavy_atom_ang": 2.9, "binding_energy_eV": {"r²SCAN": 402.2, "HSE06": 402.22, "PBEsol": 402.41}, "shifts": [{"from": "free Zr(NEtMe)4's N bonded to 2 C and Zr", "eV": {"r²SCAN": -0.45, "HSE06": -0.45, "PBEsol": -0.42}, "initial-state_part_in_r²SCAN_eV": 0.31, "final-state_part_in_r²SCAN_eV": -0.76}], "in_r²SCAN": {"bader_charge_without_and_with_the_hole_e": [-1.3, -1.21], "species'_gain_of_bader_electrons_with_the_hole": 0.24, "correction_for_the_hole's_images_already_included_eV": 2.89}}, {"line": "C 1s", "atom": "C4", "which_is": "C in C3H9NOZr, bonded to 2 H, N and C", "atoms_like_it_with_itself": 1, "bond_lengths_ang": {"H": [1.1, 1.1], "N": [1.45], "C": [1.52]}, "height_over_the_clean_face's_outermost_heavy_atom_ang": 3.5, "binding_energy_eV": {"r²SCAN": 290.3, "HSE06": 290.33, "PBEsol": 290.33}, "shifts": [{"from": "free Zr(NEtMe)4's C bonded to 2 H, N and C", "eV": {"r²SCAN": -0.47, "HSE06": -0.49, "PBEsol": -0.47}, "initial-state_part_in_r²SCAN_eV": 0.25, "final-state_part_in_r²SCAN_eV": -0.72}], "in_r²SCAN": {"bader_charge_without_and_with_the_hole_e": [0.41, -0.71], "species'_gain_of_bader_electrons_with_the_hole": 0.17, "correction_for_the_hole's_images_already_included_eV": 3.0}}, {"line": "C 1s", "atom": "C5", "which_is": "C in C3H9NOZr, bonded to 3 H and N", "atoms_like_it_with_itself": 1, "bond_lengths_ang": {"H": [1.09, 1.1, 1.1], "N": [1.45]}, "height_over_the_clean_face's_outermost_heavy_atom_ang": 3.8, "binding_energy_eV": {"r²SCAN": 290.28, "HSE06": 290.3, "PBEsol": 290.28}, "shifts": [{"from": "free Zr(NEtMe)4's C bonded to 3 H and N (the mean of 4 such atoms, at 290.77 eV in r²SCAN, which lie from 290.72 to 290.89)", "eV": {"r²SCAN": -0.49, "HSE06": -0.5, "PBEsol": -0.47}, "initial-state_part_in_r²SCAN_eV": 0.08, "final-state_part_in_r²SCAN_eV": -0.57}], "in_r²SCAN": {"bader_charge_without_and_with_the_hole_e": [0.39, -0.75], "species'_gain_of_bader_electrons_with_the_hole": 0.17, "correction_for_the_hole's_images_already_included_eV": 3.05}}, {"line": "C 1s", "atom": "C6", "which_is": "C in C3H9NOZr, bonded to 3 H and C", "atoms_like_it_with_itself": 1, "bond_lengths_ang": {"H": [1.09, 1.09, 1.1], "C": [1.52]}, "height_over_the_clean_face's_outermost_heavy_atom_ang": 2.5, "binding_energy_eV": {"r²SCAN": 289.49, "HSE06": 289.5, "PBEsol": 289.48}, "shifts": [{"from": "free Zr(NEtMe)4's C bonded to 3 H and C", "eV": {"r²SCAN": -0.6, "HSE06": -0.6, "PBEsol": -0.6}, "initial-state_part_in_r²SCAN_eV": 0.23, "final-state_part_in_r²SCAN_eV": -0.83}], "in_r²SCAN": {"bader_charge_without_and_with_the_hole_e": [0.0, -1.13], "species'_gain_of_bader_electrons_with_the_hole": 0.14, "correction_for_the_hole's_images_already_included_eV": 2.89}}, {"line": "O 1s", "atom": "O7", "which_is": "surface O bonded to H and Zr, and to Zr of the species", "atoms_like_it_with_itself": 1, "bond_lengths_ang": {"H": [0.96], "Zr": [2.26], "species Zr": [2.3]}, "height_over_the_clean_face's_outermost_heavy_atom_ang": 0.2, "binding_energy_eV": {"r²SCAN": 536.13, "HSE06": 536.11, "PBEsol": 536.13}, "shifts": [{"from": "the substrate's own line", "eV": {"r²SCAN": 1.46, "HSE06": 1.47, "PBEsol": 1.3}, "initial-state_part_in_r²SCAN_eV": 0.49, "final-state_part_in_r²SCAN_eV": 0.97}], "in_r²SCAN": {"bader_charge_without_and_with_the_hole_e": [-1.35, -0.84], "correction_for_the_hole's_images_already_included_eV": 2.53}}, {"line": "Zr 3d5/2", "atom": "Zr8", "which_is": "surface Zr bonded to 6 O, and to O of the species", "atoms_like_it_with_itself": 1, "bond_lengths_ang": {"O": [2.08, 2.14, 2.2, 2.22, 2.22, 2.29], "species O": [2.21]}, "height_over_the_clean_face's_outermost_heavy_atom_ang": -1.2, "binding_energy_eV": {"r²SCAN": 186.4, "HSE06": 186.44, "PBEsol": 186.06}, "shifts": [{"from": "the substrate's own line", "eV": {"r²SCAN": 0.29, "HSE06": 0.32, "PBEsol": 0.28}, "initial-state_part_in_r²SCAN_eV": 0.24, "final-state_part_in_r²SCAN_eV": 0.05}], "in_r²SCAN": {"bader_charge_without_and_with_the_hole_e": [2.69, 2.73], "correction_for_the_hole's_images_already_included_eV": 2.38}}, {"line": "O 1s", "atom": "O9", "which_is": "surface O bonded to 2 Zr, and to Zr of the species", "atoms_like_it_with_itself": 1, "bond_lengths_ang": {"Zr": [2.02, 2.2], "species Zr": [2.04]}, "height_over_the_clean_face's_outermost_heavy_atom_ang": -0.4, "binding_energy_eV": {"r²SCAN": 534.24, "HSE06": 534.24, "PBEsol": 534.42}, "shifts": [{"from": "the substrate's own line", "eV": {"r²SCAN": -0.42, "HSE06": -0.39, "PBEsol": -0.41}, "initial-state_part_in_r²SCAN_eV": -0.5, "final-state_part_in_r²SCAN_eV": 0.08}], "in_r²SCAN": {"bader_charge_without_and_with_the_hole_e": [-1.29, -0.8], "correction_for_the_hole's_images_already_included_eV": 2.47}}, {"line": "O 1s", "atom": "O10", "which_is": "surface O bonded to Zr, and to Zr of the species", "atoms_like_it_with_itself": 1, "bond_lengths_ang": {"Zr": [2.05], "species Zr": [1.9]}, "height_over_the_clean_face's_outermost_heavy_atom_ang": 0.6, "binding_energy_eV": {"r²SCAN": 533.77, "HSE06": 533.71, "PBEsol": 533.96}, "shifts": [{"from": "the substrate's own line", "eV": {"r²SCAN": -0.89, "HSE06": -0.92, "PBEsol": -0.87}, "initial-state_part_in_r²SCAN_eV": -0.93, "final-state_part_in_r²SCAN_eV": 0.04}], "in_r²SCAN": {"bader_charge_without_and_with_the_hole_e": [-1.22, -0.75], "correction_for_the_hole's_images_already_included_eV": 2.57}}], "agreement_of_the_functionals": {"shifts_whose_sign_they_agree_on": 12, "shifts_whose_sign_they_disagree_on": 0, "their_mean_span": "0.06 eV, or 6% of the shifts' mean size"}, "clean_face's_top_atoms'_binding_energies_in_r²SCAN_eV": ["O bonded to H and 2 Zr, 0.0 Å deep: 535.68", "O bonded to H and 2 Zr, 0.3 Å deep: 536.22", "Zr bonded to 7 O, 1.2 Å deep: 186.55", "O bonded to 3 Zr, 1.2 Å deep: 534.07", "Zr bonded to 6 O, 1.7 Å deep: 185.88", "O bonded to 4 Zr, 2.6 Å deep: 534.58", "Zr bonded to 7 O, 2.0 Å deep: 186.24", "O bonded to 3 Zr, 1.8 Å deep: 534.34", "O bonded to 3 Zr, 2.8 Å deep: 534.17"], "structure": {"about": "In Å, with z along the outward normal. The atoms with lines are numbered, and the rest of the species and the slab's nearest atoms follow.", "cell_ang": [[11.97, 0.0, 0.0], [-4.981, 11.115, 0.0], [0.0, 0.0, 25.0]], "atoms": ["Zr1 0.00 0.00 0.00", "O2 -1.24 1.89 -0.01", "N3 0.60 -0.08 1.96", "C4 1.55 0.83 2.57", "C5 0.09 -1.06 2.89", "C6 2.10 1.83 1.57", "O7 1.55 -1.51 -0.77", "Zr8 -1.09 2.43 -2.15", "O9 0.67 1.34 -1.39", "O10 -1.34 -1.29 -0.39", "H 1.30 2.44 1.14", "H 2.62 1.32 0.75", "H 2.82 2.50 2.04", "H 2.37 0.26 3.02", "H 1.06 1.37 3.40", "H -0.43 -0.59 3.74", "H 0.90 -1.68 3.31", "H -0.62 -1.73 2.40", "H -2.07 1.97 0.45", "H 2.16 -1.82 -0.09", "Zr 1.66 0.59 -2.98", "Zr -1.72 -1.58 -2.39", "O -0.09 1.71 -3.82", "O 0.27 4.08 -2.15", "O -2.27 0.55 -2.12", "O -2.24 4.30 -1.80", "Zr 1.42 -2.76 -2.65", "O -2.90 2.55 -3.54", "O 0.25 -0.97 -2.88", "O 3.48 -3.23 -1.92", "O 3.50 0.52 -1.89", "O -2.95 -3.20 -1.88", "O -0.45 -3.43 -2.23", "O 2.58 2.56 -3.30", "O 2.75 -1.26 -3.54", "Zr 4.51 -1.34 -2.31", "Zr -1.00 5.85 -2.54", "Zr -4.14 0.89 -2.86", "Zr -4.02 4.32 -2.92"]}, "run_times": ["the ground state of a slab in VASP, in PBEsol and then r²SCAN and then HSE06, with its answer to a field (139 atoms): 4,080 s on 16 vCPUs (AMD EPYC).", "a core hole of a slab in VASP, in PBEsol and then r²SCAN and then HSE06, 10 runs (139 atoms): 1,642 to 3,416 s each on 16 vCPUs (AMD EPYC, Intel Xeon)."]}